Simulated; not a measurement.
{"formula": "K2NaYBr6", "space_group": "P2_1/c", "property": "band gap", "method": {"name": "HSE06, without phonons or spin–orbit coupling, but for the values that name the coupling", "program": "dft"}, "notes": ["The change that spin–orbit coupling makes to the gap is from HSE06 made self-consistent with it.", "Coordinates of k are in the reciprocal axes of the conventional cell."], "caution": "The crystal's structure or ground state is in some doubt; see the notes after the results.", "values": {"band_gap_eV": 5.77, "gap_type": "direct", "valence_top_at": "Γ", "conduction_bottom_at": "Γ", "least_direct_gap_eV": 5.77, "band_gap_with_spin_orbit_eV": 5.59, "gap_type_with_spin_orbit": "indirect, but nearly direct", "conduction_bottom_with_spin_orbit_at": "zone-boundary point k = (0.5, 0, 0)", "least_direct_gap_with_spin_orbit_eV": 5.6}, "structure": {"cell": {"a": 7.405, "b": 7.982, "c": 13.003, "beta": 123.81}, "sites": [["K", "4e", 0.2157, 0.0872, 0.7487], ["Na", "2a", 0, 0, 0], ["Y", "2d", 0.5, 0, 0.5], ["Br", "4e", 0.1374, 0.1851, 0.4467], ["Br", "4e", 0.268, 0.7006, 0.4458], ["Br", "4e", 0.3653, 0.0272, 0.2539]], "relaxed_in": "r²SCAN+rVV10", "starting_structure": "a calculated one from the Open Quantum Materials Database"}, "ground_state": {"method": "r²SCAN+rVV10", "program": "dft", "energy_above_hull_meV_per_atom": 7, "band_gap_eV": 4.98, "magnetic_order": "none"}, "notes_on_the_results": {"notes": ["The conduction bands are as low at the zone-boundary point k = (0.5, 0, 0), to within 0.01 eV.", "The remaining notes are on the crystal's structure and ground state.", "Learned potentials relaxed some other structures of this formula and put them higher, and DFT didn't calculate them, so one may still be lower."], "on_the_method": {"known_error": "In our tests on ten ionic halides to which it gave 4 to 6 eV, HSE06 was 1.1 to 2.6 eV narrower than the measured band gap."}}, "run_times": {"this_property": ["HSE06 single point with band energies (20 atoms, 8 k-points, bands at 5 k-points): 25 s on 16 vCPUs (Intel Xeon).", "r²SCAN+SOC single point with band energies (20 atoms, 12 k-points, with a search for the band edges over many further k-points): 10 s on 16 vCPUs (AMD EPYC).", "HSE06+SOC single point with band energies (20 atoms, 8 k-points, bands at 1 k-point): 2.2 min on 32 vCPUs (Intel Xeon).", "r²SCAN single point (20 atoms, 18 k-points): 15 s on 4 vCPUs (Intel Xeon).", "r²SCAN single point (20 atoms, 72 k-points): 18 s on 16 vCPUs (Intel Xeon).", "r²SCAN single point with band energies, 2 runs (20 atoms, 18 k-points): 11 s (bands at 22 k-points) and 24 s (bands at 68 k-points) on 16 vCPUs (Intel Xeon).", "Together these used 95 vCPU-minutes."]}}